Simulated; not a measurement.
{"film": "MoSi2", "face": "tetragonal MoSi₂(112)", "precursor": "Mo(C6H6)2", "co_reactants": ["Si2H6"], "abbreviations": {"C6H6": "benzene, C6H6"}, "about": "A calculated cycle of thermal atomic layer deposition (ALD), in growth on one face of the film itself, so it says nothing of nucleation on another material. Its values are calculated, and use a measurement only where they say so. The precursor and the process may never have been tried, and volatility wasn't calculated. * marks an adsorbed species, (g) a gas and (s) a solid. Formulas show which atoms are joined, and no multiple bonds.", "caveat": "In rev-vdW-DF2's tests of this slab with Cl, CO and an adatom, a finer k-mesh than the energies' moved an energy of adsorption by up to 0.02 eV (1.8%), a wider cell (where the site was the same) by 0.03 eV (2.3%), and more held layers by 0.09 eV (7.4%), where the percentages are of those energies' mean size. Its outer atoms shift off their symmetric places, in patterns that lie within 0.02 eV a cell of one another. The film is taken to be this form of the crystal, though it may grow in another, or be amorphous.", "series": ["Thermal ALD on tetragonal MoSi₂(112) with Si2H6, in which the metal's precursor changes", "Thermal ALD on tetragonal MoSi₂(112) from Mo(C6H6)2, in which the co-reactant changes", "Thermal ALD from Mo(C6H6)2 and Si2H6, in which the film or its face changes"], "conditions": "Mo(C6H6)2 at 10 Pa for 2 s, then Si2H6 at 100 Pa for 10 s, each followed by 5 s in vacuum.", "method": {"slab": "The slab was cut from the crystal at rev-vdW-DF2's lattice (a = 3.215, c = 7.867 Å), and is 8.3 Å thick, with its lowest 57% of atoms held and Si outermost. In rev-vdW-DF2 it had the lowest surface energy of 19 endings of 9 low-index faces that aren't polar, each in its smallest cell, at chemical potentials midway between those of the film's equilibria with its two neighbouring solids.", "dft": "Plane-wave PAW DFT in our DFT code. Each adsorbed fragment and each step was calculated alone on a slab about 11 to 14 Å wide. Learned potentials proposed poses and paths, and rev-vdW-DF2 gave the structures and the adsorbates' harmonic vibrations. r²SCAN+rVV10, optB88-vdW and RPBE are single points on those. optB88-vdW is close kin to rev-vdW-DF2, so their agreement shows little. RPBE has no dispersion, and can leave a molecule unbound on those structures, which acts as a false barrier to its landing, so its kinetics means little for bulky precursors.", "network": "The steps were listed by rule: the loss of each ligand, the scissions of small fragments, chosen transfers of H and of ligands, and the ways to volatile products. A step outside that list may be faster. A metal complex or silane that any of our cycles doses is taken only in the pose in which it lands, even where a step makes it on the face. Some have a form that is lower by 0.2 to about 2 eV, so such a step can be far too slow. A larger ligand breaks down only by the one or two routes that a rough search with the learned potential PET-MAD found easiest, and takes H in one order. That choice matters: for one Ru precursor, adding other cycles' carbon fragments cut the growth 7 to 600 times, and the precursor's own deposition thousands of times.", "rates": "Harmonic transition-state theory, on the adsorbates' own modes less a saddle's lowest, with those under 50 cm⁻¹ raised to that, and ideal gases with their full entropy. There's no tunnelling, and equivalent paths count once. Diffusion and a molecule's landing in its adsorbed state are assumed to have no barrier. An atom joins or leaves a solid, with no barrier, as a bare adatom. On a flat face a lone one usually lies well above the solid, so the last ligand may leave more easily at a real step or island. A metal atom can also do so with one of the face's O, as at a kink, and in a further run with one halogen. Either can give etching, which may or may not be real. Where DFT's layers of a compound film's own elements, or of Al or Zn, gather into islands, atoms also pass straight between those and the solids, which can speed etching as well as growth, though a step's values are a lone adatom's. Other atoms first have to leave theirs.", "simulation": "Our own mean-field rate equations, with 15 sites a nm² and nothing fitted to measurements, ran from the clean face for up to 100 cycles. Residues can go on building up for thousands, so even a growth that isn't marked as still changing may later fall, or stop. By-products never return, one with a metal, Si or B but no C or H leaves no faster than its vapour pressure in that functional allows (where it isn't also a reactant, and the calculated solids and 100 Pa of O2 can make it up; RPBE's is often many powers of ten above the others', and can give false etching), and the face keeps its structure. In a cycle, residues stay on top and block the face, and a solid that their chemical potentials favour is only noted. The precursor was also run by itself, on the steps that all its cycles on this face share, and once more with its metal's carbides, nitrides, oxides and phosphides free to grow and one atomic layer of the film within reach. Any carbon of its own can also become graphite, with no barrier, in a third such run, and in no other. In those three its own O, and its N except on a nitride, are crowded as its other fragments are. No other solid has a surface of its own, so the model can miss the growth of an oxide that ends a real window. The cycles ended sooner only where they repeated exactly, or were very slow to integrate. Any others are marked as still changing if their deposit varied by over 5% plus 0.005 atoms a nm² in the last 30, unless they swing. A swing's mean can depend on the time steps. The metal and each calculated compound of the film's two elements can grow, with no barrier to nucleation or to mixing, though a bare metal atom reaches a compound only through its pure solid, and one atomic layer of the earlier film can react in each cycle, or in the whole of a reactant's run by itself. Many windows rest on that depth. Si or B that nothing takes up stays adsorbed, so its dose limits itself by assumption. Bare foreign adatoms that are under 1e-20 a site name no solid, unless the face also holds islands of them, or bare carbon chains.", "crowding": "A fragment's binding weakens as in DFT's layers of it, or of one with the same two or more atoms other than H, and steeply beyond the densest, which a small cell can make too sharp for a large ligand. Any other, and NH3, is raised by the layer's spreading pressure times its van der Waals footprint, and if it's volatile by at most its binding. Any attraction in DFT's layers is left out, unless single atoms gather into islands. A gas with a calculated vapour pressure counts as volatile above 1e-4 Pa, a sharp switch that can itself start or stop the growth. Only this cycle's own layers lend their curves, so another cycle on this face may crowd the same fragment differently. A molecule that may lie on top of the layer takes almost no room, so one that evaporates slowly can pile up past a layer. A metal complex's saddle is raised as its reactants are, and any other by the mean of its two sides. There are no hydrogen bonds between unlike species, so NH3 and H2O are hindered too much. In 5678 of our rev-vdW-DF2 calculations of a fragment or a saddle in a layer of another, made after this rule was chosen, the mean rise was 0.52 eV, and 0.80 eV by this rule, whose mean error was 0.50 eV (77% of the rises' mean size). 40% of those layers were of O, CO, Cl or F, and 75% on pure metals. A full layer can jam, since a step's products need their whole size in it, which can give a false lack of growth. Growth can be very sensitive to those sizes: making one residue 7% smaller cut one cycle's a hundredfold, and giving fragments that differ only in H their own sizes, in place of one, moved some onsets by over 200 K, in several functionals alike. The model also assumes that H crowds only H, that bare metal atoms crowd only each other, that a co-reactant's own O, N, halogen, Si, B, Al or Zn species crowd only each other (but for O beside a halide or oxide precursor), and that all the rest crowd each other. In DFT's layers those groups do crowd each other. The assumption stands in for a real layer's defects and for reactions on top of it, so the groups' amounts can add up to more than a real face holds. One further run has a single group. Where a layer was calculated in two cells, and its lone fragment binds more strongly in the wider one than in the narrower, that gain is left out, as is any smaller repulsion."}, "checks_against_measurements": ["This model missed our pass mark against published processes (70% of each outcome right, and temperatures within 50 K, better than guessing their median and 75% in order). So did an earlier version, whose cases guided its changes. It ran at its own doses, on flat faces, and is fitted to no case, but wasn't built blind to any. Growth counted, self-limited or not, at any temperature that the paper tried, unless one foreign solid stayed favoured. The figures are rev-vdW-DF2's. Its new cases are too few for a pass. Of 6 processes that grew the metal, it grew it in 3, but all of those are just old cases with one more dose. In 6 that grew an oxide or a nitride, it grew no metal, but nothing else either. For 7 precursors, its temperatures of decomposition were a mean 219 K from the published ones (42% of the absolute temperature; +162 K with its sign), or 120 K (23%; +40 K) if their carbon can become graphite, against 85 K for guessing their median. Many of the published ones are only upper bounds, and one is disputed. On the old cases, which are no test of the changes, it grew the metal in 19 of the 24 that did (RPBE in 4, and rev-vdW-DF2 in 2 if every adsorbate crowds every other), and wrongly in 3 of the 11 that didn't. It was off by 78 K (16%; +58 K) in 18 lowest reported temperatures of growth, against 47 K for guessing, and by 267 K (50%; +255 K) in 8 of decomposition, or 126 K (24%; +37 K) with graphite, against 86 K. Temperatures outside 50 to 650 °C count as those ends, and without graphite 9 of the 15 precursors didn't decompose below 650 °C. Most of the processes that grew the metal burn the ligands of Ru, Rh or Ir, and none confirms the model's growth from a chloride, or of a silicide or an aluminide.", "Against the tabulated enthalpies of 26 whole reactions of 12 precursors (halides, carbonyls and RuO₄), for each molecule of precursor, the mean absolute error was 1.57 eV (47% of the mean size) in rev-vdW-DF2, 1.59 (47%) in r²SCAN+rVV10, 1.94 (57%) in optB88-vdW and 1.76 (52%) in RPBE. Every one was too far uphill in every method, so the methods' spread doesn't show this error. VASP repeated three of them in all but RPBE, and was a further 0.05 to 0.36 eV uphill (2% to 13% of the error). In rev-vdW-DF2, 93 differences between them of over 0.3 eV (5.1 on average) were 15% off, and 95% had the right sign. So rev-vdW-DF2 missed our pass mark (0.5 eV and 15%). For 3 that burn two precursors' ligands, the mean absolute error was 5.53 eV (8.9% of the mean size) in rev-vdW-DF2, 4.46 (7.1%) in r²SCAN+rVV10, 5.67 (9.1%) in optB88-vdW and 4.88 (7.8%) in RPBE. So rev-vdW-DF2 missed our pass mark (the same).", "Against 15 barriers of small molecules on Ru, Rh, Ir and NiAl, derived from measurements (three are those of functionals that match molecular beams, one of them RPBE), the mean absolute error was 0.41 eV (46% of the mean size) in rev-vdW-DF2, 0.50 (55%) in r²SCAN+rVV10, 0.35 (39%) in optB88-vdW and 0.16 (18%) in RPBE. On average rev-vdW-DF2 put the 7 from the gas 0.56 eV (77%) too low, the 5 splittings on the surface 0.29 eV (31%) too low and the 3 recombinations 0.28 eV (22%) too high. In rev-vdW-DF2, 29 differences between them of over 0.2 eV (0.87 on average) were 58% off, and 86% had the right sign. So rev-vdW-DF2 missed our pass mark (0.2 eV and 25%, with differences under 50% off and 85% right in sign). RPBE met it. Trends between faces are barely tested. No measured case had a halogen, a precursor or a large ligand, or was on Mo or a silicide.", "Against 9 binding energies of H, O and small molecules on Ru, Rh and Ir, derived from measurements, the mean absolute error was 0.33 eV (29% of the mean size) in rev-vdW-DF2, 0.49 (43%) in r²SCAN+rVV10, 0.33 (29%) in optB88-vdW and 0.29 (25%) in RPBE. In rev-vdW-DF2, all of them were too strong. RPBE's error is mostly that of NH₃ and two alkanes, which it binds too weakly or not at all. In rev-vdW-DF2, 7 differences between them of over 0.2 eV (0.61 on average) were 25% off, and 100% had the right sign. So rev-vdW-DF2 missed our pass mark (0.2 eV and 25%, with differences under 50% off and 85% right in sign). Trends between faces are barely tested. No measured case had a halogen, a precursor or a large ligand, or was on Mo or a compound."], "this_network": {"fragments": 49, "steps": {"with a saddle": 57, "with no saddle on their lowest proposed path": 1, "with an estimated top": 3}, "layers": 11}, "how_steps_are_given": "Each functional's list is the reaction energy and the barrier (electronic, in eV), and log10 of the rate constant per second at 200, 300 and 400 °C. All are for the bare face, and count from reactants that lie apart, so crowding changes them. A rate is the constant times each reactant's coverage, and a landing's is for one site at its dose's pressure. The bonds and the prefactor are rev-vdW-DF2's, and the prefactor goes with the electronic barrier at 300 °C. The lists of fastest steps rank only scissions, chosen transfers and desorption, and not additions or most other reverse steps, which may be faster.", "cycle": {"simulation": "rev-vdW-DF2's at 400 °C", "outcome": "self-limited growth", "its last cycle's balance for each Mo atom, to two figures, without traces but with side reactions, which an endless supply of gas can make huge": "Mo(C6H6)2(g) + Si2H6(g) → MoSi2(s) + 2 C6H6(g) + 3 H2(g)", "route": "One closed route along that cycle's net flows, for one unit of MoSi2. Others run beside it, so its net reaction needn't be the balance.", "net": {"reaction": "Mo(C6H6)2(g) + Si2H6(g) → MoSi2(s) + 2 C6H6(g) + 3 H2(g)", "electronic energy, and free energy at 200, 300 and 400 °C with each gas at 1 bar, in eV": {"rev-vdW-DF2": [-3.4, -5.11, -5.44, -5.78], "r²SCAN+rVV10": [-3.42, -5.13, -5.47, -5.81], "optB88-vdW": [-3.08, -4.8, -5.13, -5.47], "RPBE": [-3.35, -5.06, -5.4, -5.73]}, "agreement": "The functionals agree on the sign at 300 °C, where they differ by up to 0.34 eV, or 6% of its mean size.", "by_other_methods": {"about": "Enthalpy at 298 K, partly from measurement. The gases and the solid's free atoms are in each method, in Gaussians, with rev-vdW-DF2's vibrations. The atoms condense by their elements' measured enthalpies of sublimation (CRC Handbook, 2000), and a compound forms from its elements in rev-vdW-DF2. It has no spin–orbit coupling, whose lowering of a heavy atom would put deposition further downhill. No rate or simulation uses it. Against the tabulated enthalpies of 12 reductions of gaseous halides and oxides by H₂, the mean absolute error was 0.46 eV (20% of the mean size) in ωB97M-V, 0.55 (23%) in ωB97M(2) and 0.35 (15%) in CCSD(T). So ωB97M-V missed our pass mark (0.5 eV and 15%). On the 26 reactions by which the slabs' methods were checked, the mean absolute error was 0.72 eV (21% of the mean size) in ωB97M-V, 0.85 (25%) in ωB97M(2) and 0.32 (9.4%) in CCSD(T). On the 3 that burn ligands, the mean absolute error was 1.68 eV (2.7% of the mean size) in ωB97M-V, 1.68 (2.7%) in ωB97M(2) and 0.32 (2.1%) in CCSD(T) (on the 1 that gave a value). No scored case had Rh or Ir.", "enthalpy_at_25_°C_eV": {"CCSD(T)": -3.79, "ωB97M-V": -4.07, "ωB97M(2)": -3.27}}}, "doses": [{"dose": "Mo(C6H6)2", "sum": "Mo(C6H6)2(g) + 2 Si* → MoSi2(s) + 2 C6H6(g)", "steps": [{"step": "Mo(C6H6)2(g) → Mo(C6H6)2*", "rev-vdW-DF2": [-1.04, 0.0, 3.7, 3.7, 3.6], "r²SCAN+rVV10": [-1.11, 0.0, 3.7, 3.7, 3.6], "optB88-vdW": [-1.15, 0.0, 3.7, 3.7, 3.6], "RPBE": [0.18, 0.18, -3.2, -2.6, -2.1]}, {"step": "Mo(C6H6)2* → Mo(cyclo[CCHCHCHCHCH])(C6H6)* + H*", "note": "Its lowest proposed path had no saddle. Any further barrier is the height of a pose on that path over the lowest one.", "rev-vdW-DF2": [-1.95, 0.56, 7.8, 8.7, 9.3], "r²SCAN+rVV10": [-2.23, 0.47, 8.8, 9.5, 10.0], "optB88-vdW": [-2.04, 0.62, 7.2, 8.2, 8.8], "RPBE": [-1.79, 0.61, 7.3, 8.3, 8.9], "log10_prefactor": 13.6}, {"step": "Mo(cyclo[CCHCHCHCHCH])(C6H6)* → Mo(C6H6)* + cyclo[CCHCHCHCHCH]*", "note": "Its top isn't a converged saddle, but is held where a learned potential's was.", "rev-vdW-DF2": [-1.55, 5.4, 6.7, 7.6], "r²SCAN+rVV10": [-1.63, 0.77, 4.5, 5.9, 6.9], "optB88-vdW": [-1.39, 0.67, 5.6, 6.9, 7.7], "RPBE": [-1.75, 0.64, 5.9, 7.1, 7.9], "log10_prefactor": 12.7}, {"step": "Mo(C6H6)* → Mo(cyclo[CCHCHCHCHCH])* + H*", "rev-vdW-DF2": [-0.16, 1.92, -5.6, -2.3, 0.0], "r²SCAN+rVV10": [-0.24, 2.02, -6.7, -3.2, -0.8], "optB88-vdW": [-0.17, 1.93, -5.7, -2.4, -0.1], "RPBE": [-0.12, 1.96, -6.0, -2.7, -0.3], "bonds_at_the_saddle": "C–H 1.84 Å", "log10_prefactor": 14.6}, {"step": "Mo(cyclo[CCHCHCHCHCH])* → Mo* + cyclo[CCHCHCHCHCH]*", "note": "Its top is the highest of several saddles.", "rev-vdW-DF2": [1.58, 1.76, -4.9, -1.6, 0.7], "r²SCAN+rVV10": [1.67, 1.9, -6.3, -2.8, -0.4], "optB88-vdW": [1.35, 1.62, -3.4, -0.4, 1.7], "RPBE": [0.93, 1.71, -4.3, -1.2, 1.1], "bonds_at_the_saddle": "Mo–C 2.37 Å", "log10_prefactor": 13.9}, {"step": "cyclo[CCHCHCHCHCH]* + H* → C6H6*", "times": "2", "rev-vdW-DF2": [0.31, 1.61, -3.4, -0.5, 1.5], "r²SCAN+rVV10": [0.42, 1.77, -5.1, -1.9, 0.3], "optB88-vdW": [0.4, 1.7, -4.4, -1.4, 0.8], "RPBE": [0.83, 1.71, -4.5, -1.4, 0.7], "bonds_at_the_saddle": "C–H 1.39 Å", "log10_prefactor": 13.6}, {"step": "C6H6* → C6H6(g)", "times": "2", "rev-vdW-DF2": [0.87, 0.87, 8.4, 9.9, 10.9], "r²SCAN+rVV10": [0.94, 0.94, 7.6, 9.2, 10.3], "optB88-vdW": [0.87, 0.87, 8.3, 9.8, 10.9], "RPBE": [-0.23, 0.0, 13.0, 13.1, 13.1], "log10_prefactor": 17.5}, {"step": "Mo* → Mo(s)", "reaction_energy_eV": {"rev-vdW-DF2": -0.7, "r²SCAN+rVV10": -0.64, "optB88-vdW": -0.71, "RPBE": -0.48}}, {"step": "1/2 Mo(s) + Si* → 1/2 MoSi2(s)", "times": "2", "reaction_energy_eV": {"rev-vdW-DF2": -0.72, "r²SCAN+rVV10": -0.85, "optB88-vdW": -0.66, "RPBE": -0.72}}]}, {"dose": "Si2H6", "sum": "Si2H6(g) → 3 H2(g) + 2 Si*", "steps": [{"step": "Si2H6(g) → Si2H6*", "rev-vdW-DF2": [-0.39, 0.0, 5.0, 5.0, 4.9], "r²SCAN+rVV10": [-0.38, 0.0, 5.0, 5.0, 4.9], "optB88-vdW": [-0.46, 0.0, 5.0, 5.0, 4.9], "RPBE": [0.21, 0.21, 0.2, 0.8, 1.3]}, {"step": "Si2H6* → SiH3SiH2* + H*", "rev-vdW-DF2": [-1.16, 0.42, 8.3, 8.9, 9.4], "r²SCAN+rVV10": [-1.33, 0.43, 8.2, 8.8, 9.3], "optB88-vdW": [-1.14, 0.5, 7.4, 8.2, 8.8], "RPBE": [-1.17, 0.47, 7.7, 8.4, 9.0], "bonds_at_the_saddle": "Si–H 1.65 Å", "log10_prefactor": 12.6}, {"step": "SiH3SiH2* → SiH2* + SiH3*", "rev-vdW-DF2": [-0.49, 0.59, 6.3, 7.4, 8.2], "r²SCAN+rVV10": [-0.58, 0.6, 6.2, 7.3, 8.1], "optB88-vdW": [-0.42, 0.65, 5.6, 6.8, 7.7], "RPBE": [-0.38, 0.7, 5.2, 6.5, 7.4], "bonds_at_the_saddle": "Si–Si 2.40 Å", "log10_prefactor": 12.6}, {"step": "SiH3* → SiH2* + H*", "rev-vdW-DF2": [-0.35, 0.28, 8.9, 9.3, 9.6], "r²SCAN+rVV10": [-0.47, 0.24, 9.2, 9.6, 9.9], "optB88-vdW": [-0.28, 0.4, 7.5, 8.2, 8.7], "RPBE": [-0.2, 0.49, 6.6, 7.4, 8.0], "bonds_at_the_saddle": "Si–H 1.99 Å", "log10_prefactor": 11.7}, {"step": "SiH2* → SiH* + H*", "times": "2", "rev-vdW-DF2": [-0.22, 0.57, 6.9, 7.9, 8.6], "r²SCAN+rVV10": [-0.29, 0.65, 6.1, 7.3, 8.1], "optB88-vdW": [-0.13, 0.63, 6.4, 7.4, 8.2], "RPBE": [-0.25, 0.64, 6.2, 7.3, 8.1], "bonds_at_the_saddle": "Si–H 2.00 Å", "log10_prefactor": 13.0}, {"step": "SiH* → Si* + H*", "times": "2", "rev-vdW-DF2": [-0.4, 0.44, 8.8, 9.6, 10.1], "r²SCAN+rVV10": [-0.34, 0.53, 7.9, 8.8, 9.5], "optB88-vdW": [-0.42, 0.46, 8.6, 9.4, 10.0], "RPBE": [-0.44, 0.44, 8.8, 9.6, 10.1], "bonds_at_the_saddle": "Si–H 1.57 Å", "log10_prefactor": 13.4}, {"step": "2 H* → H2*", "times": "3", "rev-vdW-DF2": [0.98, 1.68, -3.9, -0.9, 1.2], "r²SCAN+rVV10": [1.19, 1.86, -5.8, -2.5, -0.1], "optB88-vdW": [1.0, 1.76, -4.7, -1.6, 0.6], "RPBE": [0.97, 1.75, -4.6, -1.5, 0.7], "bonds_at_the_saddle": "H–H 0.95 Å", "log10_prefactor": 13.8}, {"step": "H2* → H2(g)", "times": "3", "rev-vdW-DF2": [0.06, 0.06, 11.5, 11.4, 11.4], "r²SCAN+rVV10": [0.06, 0.06, 11.5, 11.5, 11.4], "optB88-vdW": [0.08, 0.08, 11.3, 11.3, 11.2], "RPBE": [-0.02, 0.0, 12.3, 12.1, 12.0], "log10_prefactor": 12.0}]}]}, "competing_reactions": {"fastest_steps_of_each_reactant_and_ligand": {"Mo(C6H6)2*": [{"step": "Mo(C6H6)2* → Mo(cyclo[CCHCHCHCHCH])(C6H6)* + H*", "values": "as above"}, {"step": "Mo(C6H6)2* → Mo(C6H6)2(g)", "rev-vdW-DF2": [1.04, 1.04, 6.9, 8.6, 9.8], "r²SCAN+rVV10": [1.11, 1.11, 6.2, 8.0, 9.2], "optB88-vdW": [1.15, 1.15, 5.8, 7.7, 8.9], "RPBE": [-0.18, 0.0, 13.0, 13.1, 13.1], "log10_prefactor": 17.8}, {"step": "Mo(C6H6)2* → Mo(C6H6)* + C6H6*", "note": "Its top isn't a converged saddle, but is held where a learned potential's was.", "rev-vdW-DF2": [-3.19, -8.3, -4.6, -1.9], "r²SCAN+rVV10": [-3.44, 2.14, -8.7, -4.9, -2.2], "optB88-vdW": [-3.04, 2.06, -7.8, -4.2, -1.6], "RPBE": [-2.7, 2.03, -7.5, -3.9, -1.4], "log10_prefactor": 14.0}], "Si2H6*": [{"step": "Si2H6* → Si2H6(g)", "rev-vdW-DF2": [0.39, 0.39, 11.4, 12.0, 12.3], "r²SCAN+rVV10": [0.38, 0.38, 11.6, 12.1, 12.4], "optB88-vdW": [0.46, 0.46, 10.7, 11.3, 11.8], "RPBE": [-0.21, 0.0, 13.0, 13.1, 13.1], "log10_prefactor": 15.4}, {"step": "Si2H6* → SiH3SiH2* + H*", "values": "as above"}, {"step": "Si2H6* → 2 SiH3*", "note": "Its top is the highest of several saddles.", "rev-vdW-DF2": [-1.29, 0.57, 6.0, 7.0, 7.7], "r²SCAN+rVV10": [-1.45, 0.52, 6.5, 7.4, 8.1], "optB88-vdW": [-1.28, 0.67, 5.0, 6.2, 7.0], "RPBE": [-1.35, 0.73, 4.2, 5.6, 6.5], "bonds_at_the_saddle": "Si–Si 2.58 Å", "log10_prefactor": 12.0}], "C6H6*": [{"step": "C6H6* → C6H6(g)", "values": "as above"}, {"step": "C6H6* → cyclo[CCHCHCHCHCH]* + H*", "rev-vdW-DF2": [-0.31, 1.3, 2.0, 4.3, 5.8], "r²SCAN+rVV10": [-0.42, 1.35, 1.5, 3.8, 5.4], "optB88-vdW": [-0.4, 1.31, 1.9, 4.1, 5.7], "RPBE": [-0.83, 0.88, 6.5, 7.9, 8.9], "bonds_at_the_saddle": "C–H 1.39 Å", "log10_prefactor": 15.7}]}, "the_precursor_alone": {"about": "One dose and purge of the precursor on the clean face at 400 °C, in rev-vdW-DF2's simulation.", "gases_given_off_less_taken_up_per_nm2": {"Mo(C6H6)2(g)": -2.3, "C6H6(g)": 2.2, "H2(g)": 1.2}, "left_on_each_nm2": {"Mo(cyclo[CCHCHCHCHCH])*": 2.4, "H*": 0.083, "cyclo[CCHCHCHCHCH]*": 0.078}, "one_of_its_routes": "Mo(C6H6)2(g) → Mo(cyclo[CCHCHCHCHCH])* + C6H6(g) + 1/2 H2(g)", "steps": [{"step": "Mo(C6H6)2(g) → Mo(C6H6)2*", "values": "as above"}, {"step": "Mo(C6H6)2* → Mo(cyclo[CCHCHCHCHCH])(C6H6)* + H*", "values": "as above"}, {"step": "Mo(cyclo[CCHCHCHCHCH])(C6H6)* → Mo(C6H6)* + cyclo[CCHCHCHCHCH]*", "values": "as above"}, {"step": "Mo(C6H6)* → Mo(cyclo[CCHCHCHCHCH])* + H*", "values": "as above"}, {"step": "cyclo[CCHCHCHCHCH]* + H* → C6H6*", "values": "as above"}, {"step": "C6H6* → C6H6(g)", "values": "as above"}, {"step": "2 H* → H2*", "times": "1/2", "values": "as above"}, {"step": "H2* → H2(g)", "times": "1/2", "values": "as above"}]}, "by_thermodynamics": {"about": "Each reactant's most favourable overall reaction by itself or with the film, whatever its rate, among the calculated solids and this network's gases, by rev-vdW-DF2's free energy at 300 °C.", "Mo(C6H6)2": {"reaction": "8/3 MoSi2(s) + Mo(C6H6)2(g) → 11/3 MoC(s) + 16/3 SiC(s) + 3 CH4(g)", "electronic energy, and free energy at 200, 300 and 400 °C with each gas at 1 bar, in eV": {"rev-vdW-DF2": [-5.93, -7.23, -7.42, -7.61], "r²SCAN+rVV10": [-6.38, -7.68, -7.87, -8.06], "optB88-vdW": [-6.71, -8.01, -8.2, -8.39], "RPBE": [-3.21, -4.51, -4.71, -4.9]}, "agreement": "The functionals agree on the sign at 300 °C, where they differ by up to 3.49 eV, or 50% of its mean size."}, "Si2H6": {"reaction": "Si2H6(g) → 2 Si(s) + 3 H2(g)", "electronic energy, and free energy at 200, 300 and 400 °C with each gas at 1 bar, in eV": {"rev-vdW-DF2": [-0.58, -1.56, -1.74, -1.92], "r²SCAN+rVV10": [-0.48, -1.46, -1.64, -1.82], "optB88-vdW": [-0.52, -1.49, -1.67, -1.86], "RPBE": [-0.12, -1.1, -1.28, -1.46]}, "agreement": "The functionals agree on the sign at 300 °C, where they differ by up to 0.46 eV, or 29% of its mean size."}}, "decomposition_in_the_gas": {"method": "Single points in Gaussian bases in our DFT code, on PBE0-D3(BJ) structures, for the single steps that a search with the learned potential OrbMol-v2 found likeliest. Saddles have transition-state theory's rates, and bonds that break without one a ceiling, from rejoining at every collision. The rates are for 10 Pa of the vapour in 100 Pa of N2, and are forward ones alone, so less is lost where the products rejoin. Surfaces, chains and routes of several steps aren't counted, and can be far faster. Against 5 measured rates of silanes' and aluminium alkyls' eliminations at high pressure, the rates were off by a mean factor of 18.1 in ωB97M-V, 19.8 in PBE0-D3(BJ) and 86.0 in r²SCAN-D4. As free-energy barriers, in ωB97M-V, 8 differences between them of over 0.2 eV (0.68 on average) were 29% off, and 100% had the right sign. So ωB97M-V missed our pass mark (tenfold, with differences under 50% off and 85% right in sign). No transition metal's rate was checked, nor the slowing at low pressure. These rates aren't in the simulation.", "Mo(C6H6)2": {"fastest_at_400_°C": "Mo(C6H6)2 → Mo(C6H6) + C6H6", "doubts": ["Some of these results are doubtful; see the notes after them."], "log10 of a ceiling on the calculated channels' forward rate per second at 200, 300 and 400 °C": {"ωB97M-V": [-17.1, -10.8, -6.5], "PBE0-D3(BJ)": [-18.5, -12.0, -7.5], "r²SCAN-D4": [-19.0, -12.4, -7.8], "ωB97M(2)": [-22.4, -15.2, -10.2], "CCSD(T)": [-21.3, -14.3, -9.4]}, "notes_on_the_results": {"doubts": ["ωB97M-V's energy of Mo(C6H6)2 → Mo(C6H6) + C6H6 is 38 kJ/mol below CCSD(T)'s 370 (both electronic), so the main value is unsure."]}}, "Si2H6": {"fastest_at_400_°C": "Si2H6 → SiH4 + SiH2", "doubts": ["Some of these results are doubtful; see the notes after them."], "log10 of the calculated channels' forward rate per second at 200, 300 and 400 °C": {"ωB97M-V": [-7.6, -3.8, -1.2], "PBE0-D3(BJ)": [-9.8, -5.4, -2.5], "r²SCAN-D4": [-9.9, -5.5, -2.6], "ωB97M(2)": [-8.0, -4.1, -1.5], "CCSD(T)": [-8.0, -4.1, -1.5]}, "notes_on_the_results": {"doubts": ["This molecule is one of the check's. At 327 °C and high pressure, ωB97M-V's rate for single molecules is 25 times too fast."]}}}}, "simulated_growth": {"about": "Simulated every 25 °C. Growth is the metal's atoms a nm² in the last cycle, and counts from 0.15. It's unlimited, as in chemical vapour deposition, if it's over 30 or if a dose of the precursor by itself still deposits over a quarter as much after 200 to 1,900 s of it, on the shared steps, which lack any traps or routes that this cycle's add. That deposit may then still be changing, by tenfold or more. What one reactant deposits otherwise is named at about that share, and etching is a net loss of the metal. Such rates assume an endless supply of gas. Self-limited growth needn't be saturated, since the cycle may clear the residues that stop a reactant by itself. A window is where growth is self-limited, the metal's share of the deposit is within 9 at.% of the film's, the precursor doesn't go on depositing with its residues, and no foreign solid is named. One is named only if it's favoured at the end of every dose (in unlimited growth, of the precursor's), among the elements and the incomplete set of compounds, nearly all binary, that were calculated. The face also has to hold over one atom a nm² of each of its foreign elements, even if only in whole ligands, so a solid may be favoured within a window too. Of several, the one that gains most for each of its atoms is named, though another may be more stable. All four functionals put every checked deposition from a halide, a carbonyl or RuO4 too far uphill, by about half of its enthalpy's mean size, so a lack of growth, or etching, may be false even where they agree.", "doubt": "Any metal from the precursor by itself grows at this compound face's rates, though it would soon cover the face, so such growth may be false. The precursor's carbon has no sink in the model's main runs, so any that stays shuts the face, and limits the growth by assumption. A lack of deposition by the precursor alone, or a window's upper end, is therefore no sign that it's stable. In the other limit, if its carbon can also become graphite with no barrier, which may be too easy, the precursor alone still stops up to 650 °C in rev-vdW-DF2. Other residues, or fragments that don't reach bare C, can still shut the face, so that is no sign of stability either. Near or below the simulated amounts of Si*, DFT's layers rebuild the face or react, so their saturation is unsure, and a real face may go on reacting. Whether rev-vdW-DF2 has a window rests on which adsorbates are assumed to crowd each other.", "rev-vdW-DF2": {"outcomes": {"50 to 200 °C": "no growth of MoSi2", "225 to 275 °C": "no growth of MoSi2, with solid SiC favoured", "300 to 350 °C": "self-limited growth, with solid SiC favoured", "375 to 650 °C": "self-limited growth"}, "°C": [100, 150, 200, 250, 300, 350, 400], "Mo in a cycle": [0, 0, 0, 0.0063, 0.19, 1.4, 2.8], "Si in a cycle": [0, 0, 0, 0.013, 0.39, 2.8, 5.6], "Mo from the precursor alone, with no sink for its carbon": [0, 0, 0, 0, 0, 0, 0], "Mo from the precursor alone, if its residues can form solids, and its carbon graphite, with no barrier": [0, 0, 0, 0, 0, 0, 0], "C left in broken ligands by its first dose": [7.8, 7.8, 7.8, 7.7, 7.0, 8.1, 14], "at_275_°C_where_the_cycles_give_no_growth": {"left_on_each_nm2": {"Si*": 15, "H*": 1.1, "Mo(cyclo[CCHCHCHCHCH])*": 0.42}, "most_limiting_step": "Mo(C6H6)* → Mo(cyclo[CCHCHCHCHCH])* + H*, in the dose and purge of Si2H6. Its barrier on the bare face is 1.92 eV. Made ten times faster both ways, it raises the growth a few cycles later from 0.041 to 0.14, the most of 13 tried that pile up no residue. Over the last 20 of 200 more cycles the mean growth is 0.13 with that haste, and 0.041 without."}}, "r²SCAN+rVV10": {"outcomes": {"50 to 225 °C": "no growth of MoSi2", "250 to 325 °C": "no growth of MoSi2, with solid SiC favoured", "350 to 400 °C": "self-limited growth, with solid SiC favoured", "425 to 450 °C": "self-limited growth", "475 to 550 °C": "self-limited growth, with solid SiC favoured", "575 to 650 °C": "self-limited growth"}, "°C": [100, 150, 200, 250, 300, 350, 400], "Mo in a cycle": [0, 0, 0, 0, 0.021, 0.34, 1.6], "Si in a cycle": [0, 0, 0, 0, 0.043, 0.68, 3.1], "Mo from the precursor alone, with no sink for its carbon": [0, 0, 0, 0, 0, 0.0071, 0], "Mo from the precursor alone, if its residues can form solids, and its carbon graphite, with no barrier": [0, 0, 0, 0, 0, 0.0071, 0], "still_changing_in_the_last_cycle": "550 °C", "C left in broken ligands by its first dose": [7.8, 7.8, 7.8, 7.8, 7.8, 7.5, 11], "at_325_°C_where_the_cycles_give_no_growth": {"left_on_each_nm2": {"Si*": 15, "Mo(C6H6)*": 1.4, "H*": 1.4, "Mo(cyclo[CCHCHCHCHCH])*": 0.61}, "most_limiting_step": "Mo(C6H6)* → Mo(cyclo[CCHCHCHCHCH])* + H*, in the dose and purge of Si2H6. Its barrier on the bare face is 2.02 eV. Made ten times faster both ways, it raises the growth a few cycles later from 0.092 to 0.2, the most of 13 tried that pile up no residue. Over the last 20 of 200 more cycles the mean growth is 0.2 with that haste, and 0.09 without."}}, "optB88-vdW": {"outcomes": {"50 to 200 °C": "no growth of MoSi2", "225 to 275 °C": "no growth of MoSi2, with solid SiC favoured", "300 to 350 °C": "self-limited growth, with solid SiC favoured", "375 to 650 °C": "self-limited growth"}, "°C": [100, 150, 200, 250, 300, 350, 400], "Mo in a cycle": [0, 0, 0, 0.008, 0.19, 1.3, 2.6], "Si in a cycle": [0, 0, 0, 0.016, 0.37, 2.5, 5.2], "Mo from the precursor alone, with no sink for its carbon": [0, 0, 0, 0, 0, 0, 0], "Mo from the precursor alone, if its residues can form solids, and its carbon graphite, with no barrier": [0, 0, 0, 0, 0, 0, 0], "C left in broken ligands by its first dose": [7.8, 7.8, 7.8, 7.8, 7.9, 9.3, 15], "at_275_°C_where_the_cycles_give_no_growth": {"left_on_each_nm2": {"Si*": 14, "H*": 1.8, "Mo(C6H6)*": 1.7, "cyclo[CCHCHCHCHCH]*": 0.9}, "most_limiting_step": "Mo(C6H6)* → Mo* + C6H6*, in the dose and purge of Si2H6. Its barrier on the bare face is 1.90 eV. Made ten times faster both ways, it raises the growth a few cycles later from 0.041 to 0.13, the most of 13 tried that pile up no residue. Over the last 20 of 200 more cycles the mean growth is 0.12 with that haste, and 0.038 without. It makes a bare adatom, which real growth may not need."}}, "RPBE": {"outcomes": {"50 to 650 °C": "no growth of MoSi2"}, "°C": [100, 150, 200, 250, 300, 350, 400], "Mo in a cycle": [0, 0, 0, 0, 0, 0, 0], "Si in a cycle": [0, 0, 0, 0, 0, 0, 0], "Mo from the precursor alone, with no sink for its carbon": [0, 0, 0, 0, 0, 0, 0], "Mo from the precursor alone, if its residues can form solids, and its carbon graphite, with no barrier": [0, 0, 0, 0, 0, 0, 0], "C left in broken ligands by its first dose": [0, 0, 0, 0, 0, 0, 0], "at_400_°C_where_the_cycles_give_no_growth": {"left_on_each_nm2": {"Si*": 6.4}, "most_limiting_step": "Mo(C6H6)2* → Mo(cyclo[CCHCHCHCHCH])(C6H6)* + H*, in the dose and purge of Mo(C6H6)2. Its barrier on the bare face is 0.61 eV. Made ten times faster both ways, it raises the growth a few cycles later from 1.3e-05 to 0.00013, the most of 12 tried that pile up no residue. Over the last 20 of 200 more cycles the mean growth is 0.00013 with that haste, and 1.3e-05 without."}}, "rev-vdW-DF2, if every adsorbate crowds every other": {"50 to 225 °C": "no growth of MoSi2", "250 to 300 °C": "no growth of MoSi2, with solid SiC favoured", "325 to 650 °C": "no growth of MoSi2"}}, "one_simulated_cycle": {"about": "Cycle 100 of rev-vdW-DF2's simulation at 400 °C, on each nm². Only the largest amounts are given.", "doses": [{"dose": "Mo(C6H6)2", "gases_given_off_less_taken_up": {"C6H6(g)": 4.1, "Mo(C6H6)2(g)": -2.8, "H2(g)": 0.8}, "left_after_its_purge": {"Si*": 5.3, "cyclo[CCHCHCHCHCH]*": 1.5}, "change_in_solids": {"MoSi2(s)": 2.8}}, {"dose": "Si2H6", "gases_given_off_less_taken_up": {"H2(g)": 7.7, "Si2H6(g)": -2.8, "C6H6(g)": 1.5}, "left_after_its_purge": {"Si*": 11, "H*": 0.094}, "change_in_solids": {}}]}, "simulated_window_up_to_400_°C": {"rev-vdW-DF2": "375 to 400 °C", "r²SCAN+rVV10": "none", "optB88-vdW": "375 to 400 °C", "RPBE": "none", "agreement": "The functionals disagree on whether there is one.", "rev-vdW-DF2, if every adsorbate crowds every other": "none", "what the precursor's own deposition leaves of each window if its carbon can also become graphite with no barrier": {"rev-vdW-DF2": "375 to 400 °C", "optB88-vdW": "375 to 400 °C"}, "caveat": "Within rev-vdW-DF2's window, a long dose of the precursor by itself favours solid C. It might go on decomposing on that solid, which the model can't show, so a real window may end far lower.", "solids_within_a_cycle": "At 400 °C rev-vdW-DF2 favours solid C after Mo(C6H6)2, by 0.57 eV an atom. The model keeps such atoms on top, for another dose to remove, so a real film may be less pure, or that solid.", "self-limited growth, without the window's other conditions": {"rev-vdW-DF2": "300 to 400 °C", "r²SCAN+rVV10": "350 to 400 °C", "optB88-vdW": "300 to 400 °C", "RPBE": "none"}}}